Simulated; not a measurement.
{"formula": "Sc2CoSn2", "space_group": "Ibam", "property": "electric field gradients and quadrupole couplings", "method": {"name": "r²SCAN", "program": "dft", "known_error": "In our tests on 74 crystals, none a known magnet or with a U, 83 quadrupole couplings lay typically 10% from the measured ones, but small ones can be far off, and in four salts with nearly degenerate d orbitals Fe's Mössbauer splittings were mostly 1.6 to 3 times too large."}, "notes": ["The gradients are for atoms at rest. Vzz is the tensor's principal value of largest size. A coupling is the size of eQVzz/h, for the isotope's tabulated quadrupole moment Q (Stone, IAEA, INDC(NDS)-0833, 2021).", "Spin–orbit coupling is left out, which can move the gradients at and beside Sn. In our tests it moved some heavy elements' by next to nothing, and Bi's in Bi₂Se₃ by over half.", "The remaining notes are on the crystal's structure and ground state.", "r²SCAN puts the magnetic metals Cr, Fe and Co too low in energy beside many of their compounds, so one that has been made can seem unstable, most of all where that element is among its competing phases.", "r²SCAN can give a metal moments that are too large, or that the real one lacks, and can choose the wrong order."], "caution": "Some of these results are doubtful; see the notes after them.", "structure": {"cell": {"a": 5.957, "b": 12.012, "c": 5.924}, "sites": [["Sc", "8j", 0.2045, 0.1555, 0], ["Co", "4a", 0, 0, 0.25], ["Sn", "8j", 0.1983, 0.4063, 0]], "relaxed_in": "r²SCAN", "starting_structure": "a calculated one from the Alexandria database"}, "values": {"sites": {"Sc": {"Vzz_1e21_V_per_m2": 2.1, "asymmetry": 0.62, "Vzz_axis": "at 87° to its shortest bond (to Co)", "isotope": "45Sc", "quadrupole_coupling_size_MHz": 11.2, "highest_NQR_line_MHz": 2.3}, "Co": {"Vzz_1e21_V_per_m2": -2.56, "asymmetry": 0.2, "isotope": "59Co", "quadrupole_coupling_size_MHz": 26.0, "highest_NQR_line_MHz": 5.55}, "Sn": {"Vzz_1e21_V_per_m2": -12.5, "asymmetry": 0.58}}}, "ground_state": {"method": "r²SCAN", "program": "dft", "energy_above_hull_meV_per_atom": 90, "magnetic_order": "antiferromagnetic"}, "notes_on_the_results": {"notes": ["At Co and Sn, a coarser mesh of k-points may change the gradient by up to a quarter, or by 0.04 × 10²¹ V/m² where it is small.", "The gradients are those of the magnetic state, whose order, uneven filling of the orbitals or slight distortion can give a site a gradient or an asymmetry that the structure's symmetry forbids. Where it makes a site's atoms differ, the largest is given. Vzz runs from +1.98 to +2.10 at Sc. An NQR line leaves out the hyperfine field of that order, which would split it.", "The remaining notes are on the crystal's structure and ground state.", "Another structure of this formula, one built by analogy with a form of Sc₂CoSi₂, in space group C2/m, lies 30 meV per atom below the crystal."]}, "run_times": {"this_property": ["r²SCAN single point with electric field gradients, 2 runs (20 atoms, spin-polarised): 2.8 min (240 k-points) and 7.3 min (480 k-points) on 16 vCPUs (Intel Xeon)."]}}